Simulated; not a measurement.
{"formula": "BiTeI", "space_group": "P3m1", "property": "the band gap in LAK, TASK, mTASK or HLE17, semilocal stand-ins for a hybrid", "method": {"name": "a meta-GGA made for gaps, starting from the crystal as relaxed in r²SCAN+rVV10", "program": "VASP 6.6.1", "settings": {"functional": "LAK"}, "run_in": "LAK", "in_general": "Each meta-GGA is self-consistent on the ground state's structure and magnetic order, without spin–orbit coupling. In our tests against measured gaps, mean errors for s–p semiconductors and wide-gap insulators were: TASK +0.1 and −0.5 eV, mTASK +0.4 and +0.5, LAK −0.2 and −2.4, HLE17 −0.3 and −1.7, and r²SCAN −0.6 and −2.5. All were low for oxides with empty d shells, and TASK averaged −0.7 in oxides and fluorides. VASP gives the levels, and our own scripts find the band edges. Any check in GPAW calls Libxc through a wrapper of our own for LAK and HLE17, and makes some of its PAW files afresh.", "caveats": ["It is sometimes given in P3, a subgroup of this structure's P3m1."]}, "structure": {"cell": {"a": 4.357, "c": 7.012}, "sites": [["Bi", "1a", 0, 0, 0], ["Te", "1b", "1/3", "2/3", 0.2426], ["I", "1c", "2/3", "1/3", 0.7005]], "relaxed_in": "r²SCAN+rVV10", "starting_structure": "a calculated one from the Materials Project"}, "values": {"band_gap_in_LAK_in_eV": 1.6, "excess_of_the_least_direct_gap_over_the_band_gap_in_LAK_in_eV": 0.02}, "notes_on_the_results": {"notes": ["Band gap in LAK, by VASP, on the structure that r²SCAN+rVV10 gave: 1.60 eV, indirect, from a point near k = (0.05, 0.01, 0.48) to A. At their nearest, the two edges' k-points lie 0.09 Å⁻¹ apart. The least direct gap is 1.62 eV, at A. Here k is in the reciprocal axes of the conventional cell.", "Band gap in r²SCAN+rVV10 itself, by our DFT code in the ground state: 1.47 eV, indirect, from a point near k = (0.04, 0.02, 0.49) to A."]}, "run_times": {"this_calculation": ["VASP, LAK ground state and band-edge search (3 atoms, 108 k-points): 76 s on 16 vCPUs (AMD EPYC)."]}}